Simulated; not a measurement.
{"formula": "BiGaV2S6", "space_group": "P2_1/m", "property": "electric field gradients and quadrupole couplings", "method": {"name": "r²SCAN+rVV10", "program": "dft", "known_error": "In our tests on 74 crystals, none a known magnet or with a U, 83 quadrupole couplings lay typically 10% from the measured ones, but small ones can be far off, and in four salts with nearly degenerate d orbitals Fe's Mössbauer splittings were mostly 1.6 to 3 times too large."}, "notes": ["The gradients are for atoms at rest. Vzz is the tensor's principal value of largest size. A coupling is the size of eQVzz/h, for the isotope's tabulated quadrupole moment Q (Stone, IAEA, INDC(NDS)-0833, 2021, and for Bi arXiv:2503.19488). A site's number counts its element's sites in the structure's order. The gradients are calculated with harder PAW data than usual, which can change the gradients at elements other than Bi by about a tenth.", "Spin–orbit coupling is left out, which can move the gradients at and beside Bi. In our tests it moved some heavy elements' by next to nothing, and Bi's in Bi₂Se₃ by over half.", "The gradients are those of the magnetic state, whose order, uneven filling of the orbitals or slight distortion can give a site a gradient or an asymmetry that the structure's symmetry forbids. Where it makes a site's atoms differ, the largest is given. An NQR line leaves out the hyperfine field of that order, which would split it.", "The remaining notes are on the crystal's structure and ground state.", "Without spin–orbit coupling, the gap in r²SCAN+rVV10 of a compound of Pb, Bi or Po can be far wider than the real one, as it is in PbTe and Bi₂Te₃.", "r²SCAN+rVV10 can choose the wrong magnetic order, or give one to a crystal that really has none."], "caution": "Some of these results are doubtful; see the notes after them.", "structure": {"cell": {"a": 10.859, "b": 3.637, "c": 11.417, "beta": 114.87}, "sites": [["Bi", "2e", 0.0773, 0.25, 0.3565], ["Ga", "2e", 0.658, 0.25, 0.895], ["V", "2e", 0.2509, 0.25, 0.7668], ["V", "2e", 0.4633, 0.25, 0.3785], ["S", "2e", 0.0495, 0.25, 0.8152], ["S", "2e", 0.25, 0.25, 0.1589], ["S", "2e", 0.4513, 0.25, 0.7155], ["S", "2e", 0.6539, 0.25, 0.5696], ["S", "2e", 0.6451, 0.25, 0.0859], ["S", "2e", 0.8537, 0.25, 0.3943]], "relaxed_in": "r²SCAN+rVV10", "starting_structure": "a calculated one from the Open Quantum Materials Database"}, "values": {"sites": {"Bi": {"Vzz_1e21_V_per_m2": -26.3, "asymmetry": 0.97, "Vzz_axis": "at 51° to its shortest bond (to S)", "isotope": "209Bi", "quadrupole_coupling_size_MHz": 269, "highest_NQR_line_MHz": 41.2}, "Ga": {"Vzz_1e21_V_per_m2": 3.71, "asymmetry": 0.98, "isotope": "69Ga", "quadrupole_coupling_size_MHz": 15.3, "highest_NQR_line_MHz": 8.81}, "V1": {"Vzz_1e21_V_per_m2": 5.82, "asymmetry": 0.59, "isotope": "51V", "quadrupole_coupling_size_MHz": 7.32, "highest_NQR_line_MHz": 1.51}, "V2": {"Vzz_1e21_V_per_m2": 2.97, "asymmetry": 0.27, "isotope": "51V", "quadrupole_coupling_size_MHz": 3.74, "highest_NQR_line_MHz": 0.795}, "S1": {"Vzz_1e21_V_per_m2": -8.45, "asymmetry": 0.17, "isotope": "33S", "quadrupole_coupling_size_MHz": 14.2, "highest_NQR_line_MHz": 7.13}, "S2": {"Vzz_1e21_V_per_m2": -6.04, "asymmetry": 0.92, "isotope": "33S", "quadrupole_coupling_size_MHz": 10.1, "highest_NQR_line_MHz": 5.74}, "S3": {"Vzz_1e21_V_per_m2": 3.75, "asymmetry": 0.44, "isotope": "33S", "quadrupole_coupling_size_MHz": 6.29, "highest_NQR_line_MHz": 3.25}, "S4": {"Vzz_1e21_V_per_m2": -1.71, "asymmetry": 0.76, "isotope": "33S", "quadrupole_coupling_size_MHz": 2.87, "highest_NQR_line_MHz": 1.57}, "S5": {"Vzz_1e21_V_per_m2": 8.04, "asymmetry": 0.47, "isotope": "33S", "quadrupole_coupling_size_MHz": 13.5, "highest_NQR_line_MHz": 6.99}, "S6": {"Vzz_1e21_V_per_m2": 5.39, "asymmetry": 0.07, "isotope": "33S", "quadrupole_coupling_size_MHz": 9.04, "highest_NQR_line_MHz": 4.53}}}, "ground_state": {"method": "r²SCAN+rVV10", "program": "dft", "energy_above_hull_meV_per_atom": 38, "magnetic_order": "antiferromagnetic"}, "notes_on_the_results": {"notes": ["By Löwdin's projections, Bi's p orbital along the axis of Vzz holds 0.80 electrons, and the two across it 0.71 each on average. These counts move charge from anions to cations, so they compare only between sites with like neighbours, and to about 0.03 electron. In our tests an imbalance of under 0.2 electron followed the gradient poorly.", "Where the asymmetry is near 1, Vzz's sign and axis say little.", "The remaining notes are on the crystal's structure and ground state.", "The ground state's band edges weren't searched for again with spin–orbit coupling, so its gap with that may be too wide."]}, "run_times": {"this_property": ["r²SCAN+rVV10 single point with electric field gradients (40 atoms, 60 k-points, spin-polarised, 800 eV cutoff): 4.2 min on 16 vCPUs (AMD EPYC).", "r²SCAN+rVV10 single point (40 atoms, 60 k-points, spin-polarised): 66 s on 16 vCPUs (AMD EPYC).", "Together these used 85 vCPU-minutes."]}}